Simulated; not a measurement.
{"formula": "Fe6RhPd12", "space_group": "R-3", "property": "plasma frequency and Fermi velocity", "method": {"name": "r²SCAN", "program": "The DFT code and BoltzTraP2 26.3.1", "known_error": "In our tests on 28 metals, its plasma frequencies missed the measured ones by 13% in the median and were mostly too high, most of all in the magnets Fe and FeSn, at 1.7 and 2.6 times the measured."}, "notes": ["BoltzTraP2 interpolated the bands from 3299 irreducible k-points. The sums over the Fermi surface are at 300 K, without spin–orbit coupling. The plasma frequency is Drude's, unscreened. All electrons are taken to have one mean free path λ, which isn't calculated. Correlations that make electrons heavier are left out.", "These are the figures of the magnetic order that is given, and can change much with that order.", "The remaining notes are on the crystal's structure and ground state.", "r²SCAN puts the magnetic metals Cr, Fe and Co too low in energy beside many of their compounds, so one that has been made can seem unstable, most of all where that element is among its competing phases.", "r²SCAN can give a metal moments that are too large, or that the real one lacks, and can choose the wrong order."], "caution": "The crystal's structure or ground state is in some doubt; see the notes after the results.", "structure": {"cell": {"a": 11.871, "c": 6.628}, "sites": [["Fe", "18f", 0.0291, 0.2777, 0.3376], ["Rh", "3a", 0, 0, 0], ["Pd", "18f", 0.0083, 0.1403, 0.6633], ["Pd", "18f", 0.0669, 0.5582, 0.6721]], "relaxed_in": "r²SCAN", "starting_structure": "a calculated one from the Alexandria database"}, "values": {"plasma_frequency_eV": 4.59, "rms_fermi_velocity_1e5_m_per_s": 4.2, "resistivity_times_mean_free_path_1e-16_ohm_m2": 14.4, "lowest_plasma_frequency_eV": 4.38, "highest_plasma_frequency_eV": 4.97, "resistivity_times_mean_free_path_along_best_axis_1e-16_ohm_m2": 11.6, "resistivity_times_mean_free_path_along_worst_axis_1e-16_ohm_m2": 16.3, "spin_polarisation_of_current_percent": 77}, "ground_state": {"method": "r²SCAN", "program": "dft", "energy_above_hull_meV_per_atom": 66, "magnetic_order": "ferromagnetic"}, "notes_on_the_results": {"notes": ["The plasma frequency is 4.38 eV in the ab plane and 4.97 along c, with a root mean square of 4.59.", "The resistivity times λ is 16.3 × 10⁻¹⁶ Ω m² in the ab plane and 11.6 along c, with a harmonic mean of 14.4.", "The mean plasma frequency is 4.31 eV for the majority spin and 1.56 eV for the minority spin, which add in squares. In these sums the two spins have 0.13 and 0.52 states per eV and atom, with root-mean-square velocities of 8.80 and 1.60 × 10⁵ m/s. With one relaxation time, the current's spin polarisation is 77%, in favour of the majority spin.", "The remaining notes are on the crystal's structure and ground state.", "The ground state leaves out spin–orbit coupling, which is strong on Rh, and can change or remove the moments, and with them the order and any gap."]}, "run_times": {"this_property": ["r²SCAN single point with band energies, 34 runs (19 atoms, 392 k-points, spin-polarised): from 48 s (bands at 60 k-points) to 2.9 min (bands at 188 k-points) on 16 vCPUs, summing to 67 min.", "BoltzTraP2, band interpolation and Boltzmann transport, 4 runs (19 atoms): from 12 s (21 bands, 60 irreducible k-points) to 41 s (22 bands, 1,128 irreducible k-points) on 4 vCPUs (AMD EPYC), summing to 1.7 min.", "BoltzTraP2, band interpolation and Boltzmann transport (19 atoms, 22 bands, 3,299 irreducible k-points): 58 s on 32 vCPUs (AMD EPYC).", "Together these used 19 vCPU-hours."]}}